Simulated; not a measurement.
{"formula": "GaZrBr5", "space_group": "C2/c", "property": "Bader charges", "method": {"name": "r²SCAN+rVV10, with Bader's analysis of the density", "program": "our DFT code", "known_error": "In our tests on over 100 crystals, our DFT code's and VASP's mean charges of an element differed by 0.01 e in the median, and by about 0.3 e at most, in perchlorates, where our DFT code's match a calculation with all the electrons."}, "notes": ["Sites are numbered by element in the order of the structure's list, and are given only where an element's atoms differ by 0.05 e or more.", "A Bader charge is not an oxidation state: in a salt it's usually smaller, and in an alloy it also counts how the atoms share the space.", "Our own script averages the atoms' charges, and gives any maximum of the density on a bond between two like atoms of a non-metal or metalloid to those atoms.", "The remaining notes are on the crystal's structure and ground state.", "The gap of a halide in r²SCAN+rVV10 is typically 25 to 35% too narrow, by our tests."], "structure": {"cell": {"a": 14.664, "b": 7.518, "c": 10.081, "beta": 112.76}, "sites": [["Ga", "4e", 0, 0.419, 0.25], ["Zr", "4a", 0, 0, 0], ["Br", "4e", 0, 0.8672, 0.25], ["Br", "8f", 0.1303, 0.2381, 0.512], ["Br", "8f", 0.137, 0.2271, 0.1398]], "relaxed_in": "r²SCAN+rVV10", "starting_structure": "a calculated one from the Alexandria database"}, "values": {"mean_charges_e": {"Ga": 0.71, "Zr": 2.25, "Br": -0.59}, "charges_of_unlike_sites_e": {"Br1": -0.63, "Br2": -0.58, "Br3": -0.58}, "mean_basin_volumes_Å3": {"Ga": 27.3, "Zr": 12.8, "Br": 38.2}}, "ground_state": {"method": "r²SCAN+rVV10", "program": "our DFT code", "energy_above_hull_meV_per_atom": 101, "magnetic_order": "none"}, "notes_on_the_results": {"notes": ["The basins leave out 10% of the cell, where the density is under 0.001 electrons per bohr³."]}, "run_times": {"this_property": ["Our DFT code, r²SCAN+rVV10 single point with Bader charges (14 atoms, 72 k-points): 23 s on 16 vCPUs (Intel Xeon)."]}}